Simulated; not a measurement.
{"formula": "Ba3Ru2OsO9", "space_group": "R-3m", "property": "magnetic ground state among collinear orders", "method": {"name": "r²SCAN", "program": "dft", "known_error": "On oxides and halides that come out as metals without a U in our tests, it told rightly whether a magnet has a net moment or is an antiferromagnet in 25 of 44, and gave moments to 32 of 38 that have no magnetic order. Its competing phases and elements may have used any of our builds. Put on one zero, their energies agreed within 0.13 meV per atom in nine of ten, but about one magnetic run in fifty ended in another state."}, "notes": ["The moments are spins alone, and a site's is that within a sphere whose radius is about 0.4 of its atom's shortest bond. That holds only a third to three quarters of a 4d or 5d ion's spin.", "A label such as O1 counts that element's sites, in the structure's order.", "The values with spin–orbit coupling rest on a further run, with no atom moved and the spins started along c. All the others leave it out.", "The polarisation is averaged over about 0.1 eV, and is negative since it favours the spin of the negative moments.", "Without a U, r²SCAN can turn an insulating oxide or halide with moments into a metal.", "The magnetic orders were compared without spin–orbit coupling, which is strong on Ru and Os, and can change which is lowest.", "r²SCAN can give a metal moments that are too large, or that the real one lacks, and can choose the wrong order."], "caution": "Some of these results are doubtful; see the notes after them.", "structure": {"cell": {"a": 5.794, "c": 21.603}, "sites": [["Ba", "3a", 0, 0, 0], ["Ba", "6c", 0, 0, 0.2213], ["Ru", "6c", 0, 0, 0.3832], ["Os", "3b", 0, 0, 0.5], ["O", "9e", 0.5, 0, 0], ["O", "18h", 0.1563, 0.8437, 0.5558]], "relaxed_in": "r²SCAN", "starting_structure": "a calculated one, made by putting other elements into a structure from the Materials Project or the Crystallography Open Database and relaxing it with the learned potential PET-OMat"}, "values": {"magnetic_order": "ferrimagnetic", "kind_of_order_is_decided_in_this_method": false, "net_moment_μB_per_formula_unit": 0.0, "site_moments_μB": {"Ru": 0.58, "Os": -0.92, "O1": 0.15, "O2": -0.09}, "spin_polarisation_at_fermi_level_percent": -43, "whole_band_gap_of_the_insulating_spin_eV": 0.36, "with_spin_orbit": {"sizes_of_spin_moments_μB": {"Ru": 0.61, "Os": 0.86, "O": 0.11}, "net_spin_moment_μB_per_formula_unit": 0.26}, "without_it_on_the_same_k_points": {"sizes_of_spin_moments_μB": {"Ru": 0.58, "Os": 0.92, "O": 0.11}, "net_spin_moment_μB_per_formula_unit": 0.01}, "list_of_orders": [{"order": "the ground state's order (spins opposed in all of the Os–Ru pairs at 2.50 Å and none of the Ru–Ru pairs at 3.98 Å)", "energy_meV_per_magnetic_atom": -14.1}, {"order": "spins opposed in half of the Os–Ru pairs at 2.50 Å and none of the Ru–Ru pairs at 3.98 Å (0.7 μB on Ru)", "energy_meV_per_magnetic_atom": -11.3}, {"order": "spins opposed in all of the Os–Ru pairs at 2.50 Å and 1/3 of the Ru–Ru pairs at 3.98 Å", "energy_meV_per_magnetic_atom": -4.3}, {"order": "parallel spins", "energy_meV_per_magnetic_atom": 0}]}, "ground_state": {"method": "r²SCAN", "program": "dft", "energy_above_hull_meV_per_atom": 11}, "notes_on_the_results": {"notes": ["Another order lies about as low in the rougher runs, and the net moment is small, so the kind of order isn't decided.", "By their coarse meshes of k-points, the list's energies can be several meV off.", "Spins are opposed in all of the Os–Ru pairs at 2.52 Å. The pairs that O bridges at over 140° are Ru–O–Ru at 3.98 Å (180°), all parallel.", "This is the lowest state found from 11 collinear starts. The list's distances and energies, per Ru or Os atom, are from rougher runs with fewer k-points, on the structure relaxed from parallel spins. With the two compared states relaxed and with the full k-points, this state lies 18.7 meV per Ru or Os atom below parallel spins. The list leaves out further states, from +9.7 up.", "The Ru and Os ions lie on a symmetry axis and, by a rough count from the net moment, may have their d level partly filled, and no run started from a Jahn–Teller distortion that alternates from ion to ion. So r²SCAN could have missed a gap that needs such a distortion, or an order of the orbitals or charges.", "It is a half-metal, with its gap in the spin of the positive moments. The polarisation's average reaches an edge of that gap, so the polarisation isn't a half-metal's 100% in the other spin, and the crystal may only be near one.", "Spin–orbit coupling takes the ground state's density of states at the Fermi level from 0.19 to 0.36 per eV per atom."]}}